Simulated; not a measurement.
{"formula": "Ag2ZnP2O7", "space_group": "P4_2/mnm", "property": "surface energy and band edges", "of": {"face": "(1 0 1)", "termination": "O, with O at 0.21 Å and Ag at 0.78 Å beneath it as cut"}, "method": {"name": "r²SCAN on a slab", "program": "dft"}, "notes": ["The cut parts a slightly buckled plane of atoms, and a face that ends in the whole plane can have very different values.", "The cut breaks 11.9 Ag–O (2.37 to 2.61 Å) and 4.0 Zn–O (1.94 Å) bonds per nm², for the two new faces together.", "The slab is bare and stoichiometric. A learned potential (PET-OMat) chose its cut and starting positions, from which r²SCAN relaxed it, with its middle held.", "The remaining notes are on the crystal's structure and ground state.", "r²SCAN puts Cu's and Ag's filled d levels too high, so such a compound's gap is typically 0.8 to 1.5 eV too narrow, and can close."], "caution": "Some of these results are doubtful; see the notes after them.", "values": {"surface_energy_J_per_m2": null, "ionisation_energy_eV": null, "electron_affinity_eV": null}, "structure": {"cell": {"a": 7.774, "c": 10.394}, "sites": [["Ag", "4f", 0.1375, 0.1375, 0], ["Ag", "4g", 0.3, 0.7, 0], ["Zn", "4d", 0, 0.5, 0.25], ["P", "8j", 0.362, 0.362, 0.2087], ["O", "4e", 0, 0, 0.3464], ["O", "8j", 0.3653, 0.3653, 0.3537], ["O", "16k", 0.0803, 0.6927, 0.3524]], "relaxed_in": "r²SCAN", "starting_structure": "a measured one from the Crystallography Open Database", "slab": {"atoms": 144, "thickness_A": 18.7, "surface_cell": {"a": 7.77, "b": 12.98, "gamma": 90.0}}}, "ground_state": {"method": "r²SCAN", "program": "dft", "energy_above_hull_meV_per_atom": 19, "magnetic_order": "none"}, "notes_on_the_results": {"notes": ["More than 3.5 Å below the face, neighbouring atoms move 0.7 Å against each other as the slab relaxes, so it may no longer be a piece of this crystal. So its figures are unreliable, and none is given as a value."], "on_the_method": {"known_error": "None applies, since it gives no value."}}, "run_times": {"this_property": ["The learned potential PET-OMat, first guess at the structure, which DFT may not use (48 atoms): 16 s on 4 vCPUs (AMD EPYC).", "The learned potential PET-OMat, screening and relaxations of candidate slabs, 4 runs: from 5.9 min (at most 128 atoms, 1 face) to 20 min (at most 200 atoms, 8 faces) on 16 vCPUs, summing to 47 min.", "r²SCAN relaxation in a fixed cell, 8 runs (cell with vacuum): from 20 s (48 atoms, 9 k-points, 5 steps) to 7.6 min (144 atoms, 6 k-points, 13 steps) on 16 vCPUs, summing to 18 min.", "r²SCAN single point, 10 runs (cell with vacuum): from 11 s (48 atoms, 4 k-points) to 61 s (144 atoms, 6 k-points) on 16 vCPUs, summing to 5.4 min.", "r²SCAN single point, 3 runs (48 atoms): from 14 s (3×3×3 k-mesh) to 24 s (24 k-points) on 4 vCPUs (Intel Xeon), summing to 60 s.", "r²SCAN single point with band energies, 4 runs (cell with vacuum): from 97 s (96 atoms, 9 k-points, bands at 20 k-points) to 3.7 min (144 atoms, 6 k-points, bands at 14 k-points) on 16 vCPUs, summing to 12 min.", "r²SCAN single point with band energies, 2 runs (48 atoms, bands at 1 k-point): 23 s (18 k-points) and 24 s (3×3×3 k-mesh) on 4 vCPUs (AMD EPYC).", "HSE06 single point with band energies (48 atoms, 3×3×3 k-mesh, bands at 3 k-points): 97 s on 32 vCPUs (Intel Xeon).", "HSE06 single point, 2 runs (4 k-points, cell with vacuum): 57 s (48 atoms) and 2.3 min (96 atoms) on 16 vCPUs (AMD EPYC).", "Together these used 24 vCPU-hours.", "These runs were for 4 cuts of its faces together."]}}